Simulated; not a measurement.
{"formula": "PdGa2Al8", "space_group": "C2/m", "property": "plasma frequency and Fermi velocity", "method": {"name": "r²SCAN", "program": "The DFT code and BoltzTraP2 26.3.1", "known_error": "In our tests on 28 metals, its plasma frequencies missed the measured ones by 13% in the median and were mostly too high, most of all in the magnets Fe and FeSn, at 1.7 and 2.6 times the measured."}, "notes": ["BoltzTraP2 interpolated the bands from 7454 irreducible k-points. The sums over the Fermi surface are at 300 K, without spin–orbit coupling. The plasma frequency is Drude's, unscreened. All electrons are taken to have one mean free path λ, which isn't calculated. Correlations that make electrons heavier are left out."], "structure": {"cell": {"a": 14.306, "b": 4.043, "c": 6.233, "beta": 105.51}, "sites": [["Pd", "2a", 0, 0, 0], ["Ga", "4i", 0.2799, 0, 0.3672], ["Al", "4i", 0.088, 0, 0.4407], ["Al", "4i", 0.1788, 0, 0.909], ["Al", "4i", 0.3651, 0, 0.8251], ["Al", "4i", 0.4569, 0, 0.2724]], "relaxed_in": "r²SCAN", "starting_structure": "a calculated one from the Alexandria database"}, "values": {"plasma_frequency_eV": 8.02, "rms_fermi_velocity_1e5_m_per_s": 10.7, "resistivity_times_mean_free_path_1e-16_ohm_m2": 8.67, "lowest_plasma_frequency_eV": 7.4, "highest_plasma_frequency_eV": 8.82, "resistivity_times_mean_free_path_along_best_axis_1e-16_ohm_m2": 7.29, "resistivity_times_mean_free_path_along_worst_axis_1e-16_ohm_m2": 9.87}, "ground_state": {"method": "r²SCAN", "program": "dft", "energy_above_hull_meV_per_atom": 100, "magnetic_order": "none"}, "notes_on_the_results": {"notes": ["The plasma frequency is 8.82 eV along b, 7.78 at 15° from a and 7.40 at 15° from the normal to the ab plane, with a root mean square of 8.02. On their own k-mesh, these sums have 0.34 states per eV and atom at the Fermi level.", "The resistivity times λ is 7.29 × 10⁻¹⁶ Ω m² along b, 9.31 along a and 9.87 normal to the ab plane, with a harmonic mean of 8.67."]}, "run_times": {"this_property": ["r²SCAN single point with band energies, 13 runs (11 atoms, 280 k-points): from 9 s (bands at 348 k-points) to 28 s (bands at 1,863 k-points) on 16 vCPUs (AMD EPYC), summing to 3.3 min.", "BoltzTraP2, band interpolation and Boltzmann transport, 4 runs (11 atoms): from 12 s (7 bands, 128 irreducible k-points) to 50 s (8 bands, 2,646 irreducible k-points) on 4 vCPUs (AMD EPYC), summing to 96 s.", "BoltzTraP2, band interpolation and Boltzmann transport (11 atoms, 8 bands, 7,454 irreducible k-points): 2.8 min on 32 vCPUs (AMD EPYC).", "Together these used 2.5 vCPU-hours."]}}